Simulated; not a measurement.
{"formula": "Tl3GeF7", "space_group": "Cm", "property": "orbital make-up of the electronic states", "method": {"name": "r²SCAN+rVV10, with Löwdin's projections of the states", "program": "our DFT code", "known_error": "In our tests on 61 crystals, our DFT code and VASP agreed within 0.05 eV on a centre and 1 point on a share nine times in ten, but another choice of orbitals often changes a share by 10 to 60% of itself, and typically moves a centre by 0.1 eV, or by 0.3 for an early metal's d and 0.7 for a metal's p."}, "notes": ["Our DFT code projects the states on free atoms' orbitals, made orthogonal by Löwdin's method, and our own script averages over energy, so counts and shares are approximate.", "A shell's centre is the mean energy of the middle 80% of its filled states, over all its element's atoms, and its marks are the means around their 10% and 90% points. Its count includes its share of the bonds, so a formally empty shell has one too.", "What a shell has below the lowest energy that is counted, as in the 2s bands of N, O and F, is left out, so its count can be short.", "Energies are from the valence-band top, and states are counted down to −12 eV, or −17 for Tl 6s and Ge 4s. A shell may have gaps between its marks, so its centre is a mean and needn't be a level. Weight in a distant band can pull a mark far out, and the centre too.", "The shares of the highest filled and the lowest empty state are means over any states that are degenerate with them. Those within 0.3 eV can differ, since a flatter band nearby can outweigh that state.", "The rest of the states lies in shells that aren't named, such as most elements' outer s, or in no orbital, as between the atoms.", "These states are calculated without spin–orbit coupling, which would split Tl 6p.", "The remaining notes are on the crystal's structure and ground state.", "Without spin–orbit coupling, the gap in r²SCAN+rVV10 of a halide of Tl or Pb is typically about 10% too narrow.", "With spin–orbit coupling a gap in r²SCAN+rVV10 is usually too narrow, so it needn't be nearer the real one than the gap without."], "caution": "The crystal's structure or ground state is in some doubt; see the notes after the results.", "structure": {"cell": {"a": 8.182, "b": 7.969, "c": 6.84, "beta": 117.88}, "sites": [["Tl", "2a", 0, 0, 0], ["Tl", "4b", -0.0006, 0.2529, 0.5354], ["Ge", "2a", 0.5028, 0, 0.0592], ["F", "2a", 0.0611, 0, 0.3725], ["F", "2a", 0.3708, 0, 0.2126], ["F", "2a", 0.6399, 0, 0.9182], ["F", "4b", 0.1475, 0.3384, 0.2468], ["F", "4b", 0.3533, 0.1606, 0.8799]], "relaxed_in": "r²SCAN+rVV10", "starting_structure": "a calculated one from the Alexandria database"}, "values": {"filled_shells": {"Tl 6s": {"electrons_per_atom": 1.8, "centre_eV": -2.18, "lower_mark_eV": -5.0, "upper_mark_eV": -0.3}, "Tl 6p": {"electrons_per_atom": 0.5, "centre_eV": -3.06, "lower_mark_eV": -5.3, "upper_mark_eV": -0.5}, "Ge 4s": {"electrons_per_atom": 0.5, "centre_eV": -8.42, "lower_mark_eV": -9.0, "upper_mark_eV": -8.2}, "Ge 4p": {"electrons_per_atom": 0.7, "centre_eV": -5.69, "lower_mark_eV": -5.9, "upper_mark_eV": -4.4}, "F 2p": {"electrons_per_atom": 5.6, "centre_eV": -3.53, "lower_mark_eV": -6.0, "upper_mark_eV": -2.0}}, "shares_within_0.3_eV_of_the_valence_band_top_percent": {"Tl 6s": 60, "F 2p": 34, "Tl 6p": 5, "the rest": 1}, "shares_within_0.3_eV_of_the_conduction_band_bottom_percent": {"Tl 6p": 78, "F 2p": 7, "Tl 6s": 6, "Ge 4s": 1, "the rest": 7}, "shares_of_the_highest_filled_state_percent": {"Tl 6s": 63, "F 2p": 33, "Tl 6p": 4, "the rest": 1}, "shares_of_the_lowest_empty_state_percent": {"Tl 6p": 79, "F 2p": 7, "Tl 6s": 5, "Ge 4s": 1, "the rest": 8}}, "ground_state": {"method": "r²SCAN+rVV10", "program": "our DFT code", "energy_above_hull_meV_per_atom": 36, "magnetic_order": "none"}, "notes_on_the_results": {"notes": ["The remaining notes are on the crystal's structure and ground state.", "Another structure of this formula, one from the Materials Project in space group P4/mbm, lies 16 meV per atom below the crystal."]}, "run_times": {"this_property": ["Our DFT code, r²SCAN+rVV10 single point with density of states (11 atoms, 100 k-points, 1,089-point k-mesh for the density of states): 21 s on 16 vCPUs (AMD EPYC)."]}}